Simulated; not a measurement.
{"formula": "Ba2Sr6Ca", "space_group": "C2/m", "property": "orbital make-up of the electronic states", "method": {"name": "r²SCAN, with Löwdin's projections of the states", "program": "our DFT code", "known_error": "In our tests on 61 crystals, our DFT code and VASP agreed within 0.05 eV on a centre and 1 point on a share nine times in ten, but another choice of orbitals often changes a share by 10 to 60% of itself, and typically moves a centre by 0.1 eV, or by 0.3 for an early metal's d and 0.7 for a metal's p."}, "notes": ["Our DFT code projects the states on free atoms' orbitals, made orthogonal by Löwdin's method, and our own script averages over energy, so counts and shares are approximate."], "caution": "Some of these results are doubtful; see the notes after them.", "structure": {"cell": {"a": 10.739, "b": 21.332, "c": 4.572, "beta": 100.29}, "sites": [["Ba", "4g", 0, 0.1596, 0], ["Sr", "4i", 0.3259, 0, 0.1633], ["Sr", "8j", 0.1632, 0.3361, 0.3315], ["Ca", "2c", 0, 0, 0.5]], "relaxed_in": "r²SCAN", "starting_structure": "a calculated one from the Alexandria database"}, "values": {"filled_shells": null, "shares_at_the_fermi_level_percent": null}, "ground_state": {"method": "r²SCAN", "program": "our DFT code", "energy_above_hull_meV_per_atom": 38, "magnetic_order": "ferromagnetic", "kind_of_order_is_decided_in_this_method": false}, "notes_on_the_results": {"notes": ["A run for this analysis departs from the ground state's: a moment differs by 0.54 μB. So one of the two isn't converged, or they are in different states. For that reason its figures, which follow, don't count as the crystal's values. Filled states per atom, of the shells that this analysis covers, with their centre, and in brackets their mean energies around the 10% and the 90% mark: Ba 5p, 6.0 electrons at −14.63 eV (−14.69 to −14.56). Energies are from the Fermi level, and states are counted down to −17 eV. A shell may have gaps between its marks, and a little weight in a distant band can pull either one far out.", "A run for this analysis departs from the ground state's: a moment differs by 0.54 μB. So one of the two isn't converged, or they are in different states. For that reason its figures, which follow, don't count as the crystal's values. States at the Fermi level, per eV and per atom of each element: Ba 5d 0.812, Sr 4d 0.530 and Ca 3d 0.405. So the states there are 26% Ba 5d, 51% Sr 4d, 7% Ca 3d and 16% in other orbitals. The d shells of Ba, Sr and Ca are wide enough to take in part of their neighbours' states, so their shares can be too high. All the states, of both spins, per eV and atom: 0.688 at the Fermi level. Below it they average 1.278 over 0.3 eV and 0.906 over 1.5 eV, and above it 1.616 and 1.825. Averaged over about 0.1 eV, the curve that gives those means has 1.446 at its own Fermi level, so the figures at the Fermi level depend much on how the states are smeared and sampled. Within 1.5 eV of the Fermi level, and averaged over about 0.1 eV, that density is highest (2.09) at +1.35 eV. It is lowest (0.56) at −1.45 eV.", "The remaining notes are on the crystal's structure and ground state.", "Another structure of this formula, one from Alexandria in space group C2/m too but with its atoms arranged differently, lies 26 meV per atom below the crystal.", "DFT often gives a metal weak moments that the real one lacks, so this one's may not be real.", "In the search of magnetic orders, one start lost its moments as it relaxed, and ended about 36 meV per atom below the ground state that is given, in another structure. So the crystal has a lower form."]}, "run_times": {"this_property": ["Our DFT code, r²SCAN single point with density of states, 4 runs (9 atoms, 735-point k-mesh for the density of states, spin-polarised): from 4.3 min (128 k-points) to 12 min (432 k-points) on 16 vCPUs (AMD EPYC), summing to 33 min.", "Of these, the runs added for the analysis of the shells (methods run: r²SCAN) used 4.4 vCPU-hours.", "Of these, the runs added for the analysis of the Fermi level (methods run: r²SCAN) used 4.4 vCPU-hours.", "A calculation may also rest on runs that weren't added for it."]}}